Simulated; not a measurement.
{"formula": "Pd6PtGa2", "space_group": "Fmmm", "property": "optical response and colour of a metal", "method": {"name": "r²SCAN", "program": "dft", "known_error": "In our tests on 21 metals, its reflectance near 633 nm missed the measured one by 4 percentage points in the median, but by 19 to 28 in copper, TiN and AuAl₂, and in an earlier test by 38 in VN."}, "notes": ["The spectrum is that of independent particles, without local fields or spin–orbit coupling. The free electrons' damping isn't calculated, but taken as 0.1 eV. The transitions between bands are smeared by 0.1 eV, and their lifetimes, which would smooth peaks and dips, are left out.", "A reflectance is a flat surface's at normal incidence, and the colour is that of its mirror reflection in daylight. They and ε are means over polarisations. The film is free-standing and has that mean ε, and the sunlight is AM1.5G. The sphere is far smaller than the wavelength, and a value for a range is a mean over photon energy.", "The lowest plasmon is taken as the first energy at which ε₁ rises through zero with an ε₂ under 2, or under 5 if that zero is sharp."], "structure": {"cell": {"a": 4.076, "b": 10.538, "c": 12.404}, "sites": [["Pd", "8h", 0, 0.3313, 0], ["Pd", "16m", 0, 0.1533, 0.1742], ["Pt", "4a", 0, 0, 0], ["Ga", "8i", 0, 0, 0.3486]], "relaxed_in": "r²SCAN", "starting_structure": "a calculated one from the Alexandria database"}, "values": {"unscreened_plasma_energy_of_free_electrons_eV": 5.72, "least_unscreened_plasma_energy_over_polarisations_eV": 5.32, "polarisation_of_plasmon_and_onset": "along b", "lowest_plasmon_eV": null, "interband_onset_eV": null, "reflectance_percent": {"450 nm": 55, "550 nm": 59, "633 nm": 64, "650 nm": 65}, "permittivity_at_633_nm": {"ε1": -9.6, "ε2": 17}, "interband_ε2": {"0.5 eV": 53, "0.75 eV": 44, "1 eV": 38, "1.25 eV": 30, "1.5 eV": 24, "2 eV": 16, "3 eV": 9.6, "5 eV": 5.8}, "plasmonic_quality_−ε1/ε2_at_633_nm": 0.58, "colour_CIELAB": {"L*": 82, "a*": 2, "b*": 5, "C*": 5}, "sunlight_absorbed_by_an_opaque_piece_percent": 33, "daylight_through_a_10_nm_film_percent": 28, "width_of_hyperbolic_range_eV": 0.0, "absorption_of_a_small_sphere_in_water_um2_per_um3": {"400 to 700 nm": 20, "700 to 1350 nm": 4.3}, "mean_interband_ε2_from_800_to_2500_nm": 37}, "ground_state": {"method": "r²SCAN", "program": "dft", "energy_above_hull_meV_per_atom": 38, "magnetic_order": "none"}, "notes_on_the_results": {"notes": ["The free electrons' plasma energy is 5.72 eV (5.8 along a, 6.0 along b and 5.3 along c). The plasmon is given for light polarised along b, where the crystal conducts best. That polarisation's ε₁ first rises through zero at 4.91 eV, but with an ε₂ of 5.3 that is too damped to count as a plasmon. That polarisation has no plasmon up to 24 eV.", "For light polarised along b, the ε₂ of the transitions between bands is already over 1 at 0.3 eV, the lowest energy that is looked at, so no onset is given.", "At 633 nm, depending on the polarisation, it reflects 66% along a, 63% along b and 64% along c, a contrast of 3 points.", "The absorption of a small sphere of it in water has no strong, clear peak between 0.5 and 5 eV, but rises to 64 μm² per μm³ by 5 eV. The sphere's plasmon needs ε₁ near −3.5 and a small ε₂.", "From 6.70 eV to 7.49 eV, ε₁ is negative for one polarisation and positive for another, and that is the widest of several such stretches. But to count as hyperbolic it has to be larger in size than ε₂ in both, and no such range is 0.05 eV wide. Within that stretch it comes nearest at 6.93 eV, where ε is −0.35 + 4.3i along a, 0.31 + 3.8i along b and 0.05 + 4.4i along c."]}, "run_times": {"this_property": ["r²SCAN single point with independent-particle optics (9 atoms, 648 k-points, 155 bands, k·p interpolation between the k-points): 3.3 min on 4 vCPUs (AMD EPYC)."]}}